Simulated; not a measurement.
{"formula": "La4Bi2O9", "space_group": "P1", "property": "surface energy and band edges", "of": {"face": "(1 -1 2)", "terminations": ["half a plane of O, with 2 O at 0.20 Å and O at 0.30 Å beneath it as cut", "half a plane of O, with O at 1.14 Å, 2 O at 1.32 Å and BiO at 1.87 Å beneath it as cut"]}, "method": {"name": "r²SCAN on a slab", "program": "dft"}, "notes": ["The cut leaves half of one plane on each side, and a face that ends in a whole plane can have very different values.", "The cut breaks 6.7 La–O (2.28 to 2.69 Å) and 2.8 Bi–O (2.10 to 2.38 Å) bonds per nm², for the two new faces together.", "The slab's two sides differ, so its energy and stress are their means, and any pair of numbers is in the order of the terminations.", "The slab is bare and stoichiometric. A learned potential (PET-OMat) chose its cut.", "The values leave out spin–orbit coupling.", "The remaining notes are on the crystal's structure and ground state.", "With spin–orbit coupling a gap in r²SCAN is usually too narrow, so it needn't be nearer the real one than the gap without."], "caution": "Some of these results are doubtful; see the notes after them.", "values": {"mean_surface_energy_J_per_m2": null, "ionisation_energy_eV": null, "electron_affinity_eV": null}, "structure": {"cell": {"a": 5.815, "b": 5.842, "c": 9.325, "alpha": 108.78, "beta": 93.94, "gamma": 92.45}, "sites": [["La", "1a", 0, 0, 0], ["La", "1a", 0.0092, 0.3597, 0.723], ["La", "1a", 0.0465, 0.6783, 0.3611], ["La", "1a", 0.5638, 0.4941, 0.0176], ["Bi", "1a", 0.4609, 0.8434, 0.7441], ["Bi", "1a", 0.6219, 0.0811, 0.3179], ["O", "1a", 0.1668, 0.598, 0.5796], ["O", "1a", 0.2702, 0.1703, 0.8591], ["O", "1a", 0.2928, 0.7077, 0.9003], ["O", "1a", 0.3832, 0.7468, 0.2599], ["O", "1a", 0.7608, 0.6578, 0.844], ["O", "1a", 0.7666, 0.1747, 0.8648], ["O", "1a", 0.8241, 0.8332, 0.1748], ["O", "1a", 0.837, 0.3302, 0.2028], ["O", "1a", 0.8519, 0.0498, 0.4926]], "relaxed_in": "r²SCAN", "starting_structure": "a calculated one from the Materials Project", "slab": {"atoms": 180, "thickness_A": 20.0, "surface_cell": {"a": 11.41, "b": 16.13, "gamma": 76.8}}}, "ground_state": {"method": "r²SCAN", "program": "dft", "energy_above_hull_meV_per_atom": 96, "magnetic_order": "none"}, "notes_on_the_results": {"notes": ["As cut, the slab has an electric field inside, from a polar cut or from charge that passes between its sides, and it wasn't relaxed. Another termination of this face needn't have one. Such a field tilts a slab's levels, and makes its energy depend on its thickness. So its figures are unreliable, and none is given as a value.", "The remaining notes are on the crystal's structure and ground state.", "The crystal's relaxation moved far from the starting structure.", "Without spin–orbit coupling, a wide gap in r²SCAN of an oxide of Bi is typically within about 10% of the measured edge of absorption."], "on_the_method": {"known_error": "None applies, since it gives no value."}}, "run_times": {"this_property": ["The learned potential PET-OMat, first guess at the structure, which DFT may not use (15 atoms): 17 s on 4 vCPUs (Intel Xeon).", "The learned potential PET-OMat, screening and relaxations of candidate slabs, 5 runs (at most 128 atoms): from 1.8 min (1 face) to 8.7 min (16 faces) on 16 vCPUs, summing to 16 min.", "r²SCAN single point, 20 runs: from 17 s (30 atoms, 32 k-points) to 7.9 min (90 atoms, 35 k-points, cell with vacuum) on 16 vCPUs (Intel Xeon), summing to 51 min.", "r²SCAN single point, 6 runs: from 21 s (15 atoms, 48 k-points) to 72 s (30 atoms, 6 k-points, cell with vacuum) on 4 vCPUs (Intel Xeon), summing to 3.6 min.", "r²SCAN single point (180 atoms, 20 k-points, cell with vacuum): 8.0 min on 32 vCPUs (AMD EPYC).", "r²SCAN relaxation in a fixed cell, 2 runs (6 k-points, cell with vacuum): 33 s (30 atoms, 9 steps) and 51 s (45 atoms, 10 steps) on 16 vCPUs (Intel Xeon).", "r²SCAN single point with band energies (45 atoms, 12 k-points, bands at 22 k-points, cell with vacuum): 99 s on 16 vCPUs (Intel Xeon).", "r²SCAN single point with band energies, 2 runs (15 atoms, bands at 1 k-point): 15 s (24 k-points) and 26 s (36 k-points) on 4 vCPUs (Intel Xeon).", "HSE06 single point with band energies (15 atoms, 36 k-points, bands at 3 k-points): 42 s on 16 vCPUs (AMD EPYC).", "HSE06 single point (30 atoms, 6 k-points, cell with vacuum): 77 s on 16 vCPUs (Intel Xeon).", "Together these used 24 vCPU-hours.", "These runs were for 7 cuts of its faces together."]}}